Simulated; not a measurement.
{"step": "HCl* → Cl* + H*", "face": "tetragonal WSi₂(112)", "about": "Part of a network of reactions for the thermal atomic layer deposition of WSi2 on itself. The slab was cut from the crystal at rev-vdW-DF2's lattice (a = 3.226, c = 7.858 Å), and is 8.4 Å thick, with its lowest 57% of atoms held and Si outermost. In rev-vdW-DF2 it had the lowest surface energy of 19 endings of 9 low-index faces that aren't polar, each in its smallest cell, at chemical potentials midway between those of the film's equilibria with its two neighbouring solids. In rev-vdW-DF2's tests of this slab with Cl, CO and an adatom, a finer k-mesh than the energies' moved an energy of adsorption by up to 0.005 eV (0.3%), a wider cell (where the site was the same) by 0.04 eV (2.4%), and more held layers by 0.09 eV (5.5%), where the percentages are of those energies' mean size. Its outer atoms shift off their symmetric places, in patterns that lie within 0.02 eV a cell of one another. The film is taken to be this form of the crystal, though it may grow in another, or be amorphous.", "method": "Plane-wave PAW DFT in our DFT code. rev-vdW-DF2 made the structures and vibrations, from starts that learned potentials proposed, and r²SCAN+rVV10, optB88-vdW and RPBE are single points on those structures. optB88-vdW is close kin to rev-vdW-DF2, so their agreement shows little, and RPBE has no dispersion, so it binds large fragments too weakly. A star marks what is adsorbed. Each fragment is alone in its cell on a clean face, where a film that grows is crowded and rough. Energies are electronic, with no zero-point energy unless they say so. The slab is W24Si60, with its lowest 48 atoms held, in a cell of 1.24 nm² by 25 Å, with a dipole correction. Its k-mesh is 2×2 shifted for structures and 3×3 for energies, which are extrapolated from a Gaussian smearing of 0.2 eV. Each energy had a search for lower electronic states. rev-vdW-DF2's also tested for a magnet, and the other methods have spin only where it found one. Wavenumbers are with the slab held still, so by the reduced mass the stretch of a bond to one of its atoms is too low, by up to about half where that atom is much the lighter. Reactants and products are each at their lowest found, and apart, from runs that aren't among those timed here. Free molecules and solids were relaxed in rev-vdW-DF2 too, in cells and meshes of their own, and each method has one cutoff for them and the slab. Atoms count as bonded within 1.22 times the sum of their covalent radii plus 0.1 Å, and hollows of different stacking aren't told apart.", "search": "The learned potential PET-MAD began 18 scans and 40 guesses with the bonds half made, and refined the lowest, which it also tried at 24 other places. Another learned potential climbed from 32 copies of the lowest tops. DFT tried 3 of the lowest paths, and a lower one may exist. Moves between sites and conformers are taken to be faster than the step. One calculator jumped between all these structures, which is the likely cause of any warning on its trajectory's energy.", "known_errors": ["Against 15 barriers of small molecules on Ru, Rh, Ir and NiAl, derived from measurements (three are those of functionals that match molecular beams, one of them RPBE), the mean absolute error was 0.41 eV (46% of the mean size) in rev-vdW-DF2, 0.50 (55%) in r²SCAN+rVV10, 0.35 (39%) in optB88-vdW and 0.16 (18%) in RPBE. On average rev-vdW-DF2 put the 7 from the gas 0.56 eV (77%) too low, the 5 splittings on the surface 0.29 eV (31%) too low and the 3 recombinations 0.28 eV (22%) too high. In rev-vdW-DF2, 29 differences between them of over 0.2 eV (0.87 on average) were 58% off, and 86% had the right sign. So rev-vdW-DF2 missed our pass mark (0.2 eV and 25%, with differences under 50% off and 85% right in sign). RPBE met it. Trends between faces are barely tested. No measured case had a halogen, a precursor or a large ligand, or was on Mo or a silicide.", "A random 162 steps were searched again on PET-MAD alone, about three times as hard and from another seed. In rev-vdW-DF2 its top was over 0.1 eV lower (about 14% of a typical barrier) in 24, and that much higher in 11. Only 10 of the lower ones were converged saddles that lead to the products, and those were at most 0.5 eV lower.", "As a test of the program alone, VASP made r²SCAN+rVV10 single points on the same structures for 1099 steps of smaller fragments without spin. Its barriers differed from our DFT code's by a mean 0.004 eV (0.6% of their mean size), and by at most 0.03."], "outcome": "The top is a saddle that was converged on DFT's forces, with a negative curvature along its mode. DFT relaxations from its two sides gave the structures before and after it. Those could stop at 0.05 eV/Å, so either may be a shelf and no true minimum.", "top_above_the_reactants_eV": {"rev-vdW-DF2": 0.2, "r²SCAN+rVV10": 0.22, "optB88-vdW": 0.25, "RPBE": 0.28, "range": "0.08 eV, 34% of their mean size (0.05 eV without RPBE)"}, "top_above_the_free_molecule_eV": {"rev-vdW-DF2": -0.06, "r²SCAN+rVV10": -0.07, "optB88-vdW": -0.05, "RPBE": 0.29, "range": "0.36 eV, 306% of their mean size (0.02 eV without RPBE)", "signs": "differ, but only by RPBE's"}, "reaction_energy_eV": {"rev-vdW-DF2": -1.84, "r²SCAN+rVV10": -2.06, "optB88-vdW": -1.88, "RPBE": -1.83, "range": "0.23 eV, 12% of their mean size (0.22 eV without RPBE)", "signs": "agree"}, "rates": {"about": "By transition-state theory, at kT/h over the highest in free energy of the top and the two sides, with no tunnelling, diffusion or count of equivalent paths. Where two fragments meet, a constant is per site, and is to be multiplied by both coverages. The adsorbate's atoms vibrate harmonically on a rigid slab, with imaginary modes and those under 50 cm⁻¹ raised to that, which understates the entropy of what is loosely bound.", "°C": [200, 300, 400], "forward": {"rev-vdW-DF2_zero_point_change_to_the_top_eV": -0.07, "rev-vdW-DF2_prefactor_over_the_top_at_300_°C_per_s": "5.0e+11", "log10_rate_constant_per_s": {"rev-vdW-DF2": [10.3, 10.5, 10.7], "r²SCAN+rVV10": [10.1, 10.4, 10.6], "optB88-vdW": [9.8, 10.1, 10.4], "RPBE": [9.5, 9.9, 10.1], "range": [0.8, 0.6, 0.6], "range_without_RPBE": [0.5, 0.4, 0.3]}}, "backward": {"rev-vdW-DF2_zero_point_change_to_the_top_eV": -0.09, "rev-vdW-DF2_prefactor_over_the_top_at_300_°C_per_s": "8.2e+12", "log10_rate_constant_per_s": {"rev-vdW-DF2": [-8.0, -4.3, -1.7], "r²SCAN+rVV10": [-10.4, -6.3, -3.4], "optB88-vdW": [-8.8, -5.0, -2.3], "RPBE": [-8.6, -4.8, -2.1], "range": [2.4, 2.0, 1.7], "range_without_RPBE": [2.4, 2.0, 1.7]}}, "from_the_gas": {"about": "Of an ideal gas that is trapped at every collision, and then either leaves or takes this step, on 15 sites a nm².", "collisions_per_site_and_s_at_10_Pa": [13000.0, 12000.0, 11000.0], "log10_chance_per_collision": {"rev-vdW-DF2": [-1.3, -1.4, -1.5], "r²SCAN+rVV10": [-1.2, -1.4, -1.4], "optB88-vdW": [-1.4, -1.5, -1.5], "RPBE": [-5.1, -4.5, -4.1], "range": [3.9, 3.1, 2.7], "range_without_RPBE": [0.2, 0.1, 0.1]}}}, "in_rev-vdW-DF2": {"apart": {"HCl*": "no bond to the slab", "Cl*": "Cl to 1 Si", "H*": "H to 1 Si"}, "along_the_path": {"before": {"eV_against_the_top_on_the_structures_mesh": -0.23, "parting_Cl1–H2_Å": 1.31, "bonded": "no bond to the slab"}, "top": {"eV_against_the_top_on_the_structures_mesh": 0.0, "parting_Cl1–H2_Å": 1.46, "bonded": "Cl to 1 Si"}, "after": {"eV_against_the_top_on_the_structures_mesh": -1.4, "parting_Cl1–H2_Å": 3.33, "bonded": "Cl to 1 Si; H to 1 Si"}}, "at_the_top": {"bonds_to_the_slab_Å": {"Cl1–Si(s)": [2.61]}, "own_bonds_Å": {"Cl1–H2": 1.46}, "bader_charge_e": -0.21, "bader_charges_e": {"Cl1": -0.4, "H2": 0.19}, "work_function_eV": {"clean": 4.63, "with_it": 4.7}, "largest_move_of_a_slab_atom_Å": 0.29, "wavenumbers_cm-1": "255i 45 102 483 539 966", "structure_Å": "Cl1 0.00 0.00 2.30; H2 -0.92 0.42 1.25; Si(s) 0.92 -0.63 -0.06"}}, "notes": ["No barrier was sought between the gas and its adsorbed state."], "run_times": ["a search for a fragment's poses with the learned potential PET-MAD (86 atoms): 154 s on 16 vCPUs (AMD EPYC).", "a search for a step's saddles with the learned potential PET-MAD (86 atoms): 921 s on 16 vCPUs (AMD EPYC).", "rev-vdW-DF2 search for a saddle and its ends in our DFT code, with the learned potential PET-MAD choosing the steps (86 atoms): 800 s on 16 vCPUs (AMD EPYC).", "rev-vdW-DF2 relaxation of a slab in our DFT code (84 atoms): 26 s on 16 vCPUs (AMD EPYC).", "rev-vdW-DF2 single point on a slab in our DFT code, with a search for lower electronic states, 3 runs (84 to 86 atoms): 16 to 234 s each on 16 vCPUs (AMD EPYC).", "r²SCAN+rVV10 single point on a slab in our DFT code, with a search for lower electronic states, 2 runs (84 to 86 atoms): 82 to 136 s each on 16 vCPUs (AMD EPYC).", "optB88-vdW single point on a slab in our DFT code, with a search for lower electronic states, 2 runs (84 to 86 atoms): 29 to 43 s each on 16 vCPUs (AMD EPYC).", "RPBE single point on a slab in our DFT code, with a search for lower electronic states, 2 runs (84 to 86 atoms): 19 to 34 s each on 16 vCPUs (AMD EPYC).", "searches for saddles and their ends with a learned potential, and not DFT (86 atoms): 31 s on one shared H100.", "rev-vdW-DF2 force constants of an adsorbate by finite differences in our DFT code (86 atoms): 206 s on 16 vCPUs (AMD EPYC)."]}